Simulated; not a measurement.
{"formula": "SrCoF6", "space_group": "R-3", "property": "band gap", "method": {"name": "HSE06, without phonons or spin–orbit coupling", "program": "dft", "known_error": "In our tests on 44 magnetic insulators of 3d metals, HSE06 missed the measured gap, mostly an edge of absorption, by 0.7 eV on average, and was usually too wide."}, "notes": ["The least direct gap is taken within one spin.", "Excitations within a partly filled d shell can absorb light far below this gap.", "Coordinates of k are in the reciprocal axes of the conventional cell.", "The remaining notes are on the crystal's structure and ground state.", "r²SCAN+U can choose the wrong magnetic order, or give one to a crystal that really has none."], "caution": "The crystal's structure or ground state is in some doubt; see the notes after the results.", "values": {"band_gap_eV": 3.72, "gap_type": "indirect", "valence_top_at": "zone-boundary point k = (0.5, 0, 0.5)", "conduction_bottom_at": "Γ", "least_direct_gap_eV": 3.86, "least_direct_gap_at": "zone-boundary point k = (0.5, 0, 0.5)", "sizes_of_the_largest_moments_within_atomic_spheres_μB": {"Co": 0.92}}, "structure": {"cell": {"a": 5.166, "c": 14.229}, "sites": [["Sr", "3a", 0, 0, 0], ["Co", "3b", 0, 0, 0.5], ["F", "18f", -0.0524, 0.2522, 0.5722]], "relaxed_in": "r²SCAN+U (U = 2.3 eV on Co)", "starting_structure": "a guess, made by putting other elements into a structure that a learned potential had relaxed, and scaling its cell"}, "ground_state": {"method": "r²SCAN+U", "program": "dft", "energy_above_hull_meV_per_atom": 38, "band_gap_eV": 2.11, "magnetic_order": "ferromagnetic", "kind_of_order_is_decided_in_this_method": false}, "notes_on_the_results": {"notes": ["Both edges belong to the minority spin.", "The remaining notes are on the crystal's structure and ground state.", "The crystal's relaxation moved far from the starting structure.", "The crystal lies 38 meV per atom above another structure of this formula, one built by analogy with a form of SrNiF₆, in space group R-3m.", "The magnetic order is undecided, since the lowest states are too close to rank with confidence.", "The gap depends on the order: in r²SCAN+U and on the same k-points, another state, with opposed spins and no net moment, has a gap that is 0.15 eV wider."]}, "run_times": {"this_property": ["HSE06 single point (8 atoms, 4×4×4 k-mesh, spin-polarised): 12 s on 16 vCPUs (AMD EPYC)."]}}